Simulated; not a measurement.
{"formula": "Sr3Ga3TaSi2O14", "space_group": "P321", "property": "relaxed structure and ground state", "method": {"name": "r²SCAN", "program": "dft", "spin_orbit_shift_from": {"band gap": "r²SCAN+SOC", "formation energy": "r²SCAN+SOC"}, "in_general": "The crystal is relaxed with density functional theory in a plane-wave PAW code, using r²SCAN, a meta-GGA functional, with spin. DFT starts from a learned potential's guess (PET-MAD or PET-OMat) where that lies near the starting structure, and from the starting structure too where the guess goes far. A few collinear magnetic orders are tried wherever a moment survives, and the relaxation keeps the starting symmetry unless such an order lowers it. All this is at 0 K, for perfectly ordered crystals, without zero-point energy, spin–orbit coupling, a Hubbard U or long-range dispersion forces."}, "values": {"volume_Å3_per_atom": 13.19, "density_g_per_cm3": 5.11, "formation_energy_eV_per_atom": -2.925, "cohesive_energy_eV_per_atom": 6.01, "band_gap_eV": 4.7, "least_direct_gap_eV": 4.77, "formation_energy_with_spin_orbit_eV_per_atom": -2.925, "band_gap_with_spin_orbit_eV": 4.69, "magnetic_order": "none"}, "structure": {"cell": {"a": 8.306, "c": 5.079}, "sites": [["Sr", "3e", 0.4282, 0, 0], ["Ga", "3f", 0.7457, 0, 0.5], ["Ta", "1a", 0, 0, 0], ["Si", "2d", "1/3", "2/3", 0.5357], ["O", "2d", "1/3", "2/3", 0.2214], ["O", "6g", 0.0949, 0.2218, 0.2311], ["O", "6g", 0.167, 0.6927, 0.6692]], "relaxed_in": "r²SCAN", "starting_structure": "a measured one from the Crystallography Open Database", "before_relaxation": {"space_group": "P321", "cell": {"a": 8.293, "c": 5.078}, "sites": [["Sr", "3e", 0.4292, 0, 0], ["Ga", "3f", 0.7464, 0, 0.5], ["Ta", "1a", 0, 0, 0], ["Si", "2d", "1/3", "2/3", 0.5341], ["O", "2d", "1/3", "2/3", 0.219], ["O", "6g", 0.0945, 0.2208, 0.2307], ["O", "6g", 0.1675, 0.6933, 0.669]]}}, "measured": ["Measured at an unlisted temperature: a = 8.293 Å and c = 5.078 Å (Takeda et al., Materials Research Bulletin 35, 245, 2000; COD 1526739). The relaxed volume is 0.3% larger. In the measured cell, the relaxed fractional coordinates put every atom within 0.02 Å of its measured place."], "notes_on_the_results": {"notes": ["Relaxed Sr₃Ga₃TaSi₂O₁₄: space group P321, 23 atoms in the primitive cell, 13.19 Å³ per atom, 5.11 g/cm³", "Neighbours: Sr has 8 O at 2.51 to 2.92 Å. Ga has 4 O (2 at 1.83 and 2 at 1.86 Å) [GaO₄ tetrahedron, angles 104 to 128°]. Ta has 6 O at 1.98 Å [TaO₆ octahedron, angles 86 to 97°]. Si has 4 O (1 at 1.60 and 3 at 1.65 Å) [SiO₄ tetrahedron, angles 104 to 114°]. O1 has 1 Si at 1.60 Å and 3 Sr at 2.71 Å. O2 has 1 Ga at 1.83 Å, 1 Ta at 1.98 Å (Ga–O–Ta 120°) and 1 Sr at 2.51 Å. O3 has 1 Si at 1.65 Å, 1 Ga at 1.86 Å (Si–O–Ga 128°) and 2 Sr at 2.55 and 2.92 Å. The shortest Ga–Si distance is 3.15 Å, Ga–Ta 3.30 Å, Sr–Si 3.42 Å, Sr–Ta 3.56 Å, Ga–Ga 3.66 Å and Sr–Ga 3.66 Å.", "Formation energy: −2.925 eV per atom, from fcc Sr (space group Fm-3m, ferromagnetic in r²SCAN, unlike the real metal; the moments lower it by about 8 meV per atom), α-Ga (space group Cmce), bcc Ta (space group Im-3m), Si (space group Fd-3m) and O₂ molecules.", "Magnetism: no moments survive from a start with parallel spins.", "Band gap (r²SCAN): 4.70 eV, indirect, from a point near k = (0, 0, 0.33) to Γ. The least direct gap is 4.77 eV, at Γ. Here k is in the reciprocal axes of the conventional cell.", "Band gap in r²SCAN, with spin–orbit coupling: 4.69 eV, against 4.70 eV without it. With it the least direct gap is 4.76 eV.", "In r²SCAN the coupling hardly changes the formation energy."]}, "run_times": {"this_calculation": ["r²SCAN single point, 3 runs (23 atoms): from 12 s (36 k-points) to 42 s (180 k-points) on 4 vCPUs, summing to 87 s.", "r²SCAN relaxation (23 atoms, 36 k-points, 5 steps): 29 s on 4 vCPUs (Intel Xeon 6975P-C).", "r²SCAN single point with band energies, 2 runs (23 atoms, 36 k-points): 38 s (bands at 31 k-points) and 47 s (bands at 57 k-points) on 4 vCPUs (Intel Xeon 6975P-C).", "r²SCAN+SOC single point with band energies (23 atoms, 36 k-points, bands at 10 k-points): 61 s on 4 vCPUs (AMD EPYC 9R45).", "Together these used 17 vCPU-minutes."]}}